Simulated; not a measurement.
{"material": "amorphous As₃₈Te₆₂", "nominal_atomic_percent": {"As": 38.0, "Te": 62.0}, "how_its_cells_were_made": "A learned potential (a NEP) cooled 6 melts of about 100 atoms (starting temperature 1200 K) at 0.7 K/ps, under 0.3 GPa, and another, PET-MAD, annealed them. VASP, in r²SCAN+rVV10 without spin, then relaxed each glass's atoms and volume at 0 K. The melts were cooled under a load, which was chosen to bring six trial glasses near their measured densities. So fast a quench leaves more disorder than a real glass has, and the composition may really crystallise or unmix.", "cells": 6, "density": {"method": "The volume that VASP's r²SCAN+rVV10 gave after the learned potential's quench.", "known_error": "It was about 4% under the measured density in 32 chalcogenide glasses and films.", "g_per_cm3": 5.45}, "thermal_conductivity": {"method": "Calculated by the harmonic theory of Allen and Feldman, in r²SCAN+rVV10 without spin, by our plane-wave PAW DFT code. That relaxed each cell's atoms again at its volume, to 0.003 eV/Å, and found its force constants by perturbation theory, at 300 eV and Γ. They were interpolated to 4×4×4 wavevectors, with the long-ranged forces of the Born charges. Those forces are left out in cells 2, 3, 4 and 5, where the filled and empty levels at that k-point, which may be a defect's, lie within 0.5 eV, and the levels there are smeared by 0.05 eV. A mode's diffusivity sums its couplings to the others by the heat flux, and we gave that sum's delta function a Gaussian's standard deviation of 0.29 to 0.3 meV, which is four spacings of the lower half of the modes. The modes have Bose–Einstein statistics, and the structure is frozen at every temperature. Anharmonicity, the long free paths of sound waves, any electrons' heat and a film's interfaces are left out.", "known_error": "It usually reads low, and it failed its check on changes. For about 35 chalcogenide glasses and films at room temperature, it gave a median of about 0.75 of the measured value, and 0.6 to 1.15 for eight in ten. Most bulk selenides read about 0.7, as did Ge₂Sb₂Te₅, the best-measured film, while one laboratory's films and two Te-rich glasses mostly read high. It followed the changes among bulk Ge–Ga–Se glasses, but among like tellurides it did worse than assuming none. Other temperatures are unchecked, and many such glasses soften or crystallise below 600 K.", "numerical_tests": "In tests on about ten chalcogenide cells, another k-point moved the value at 300 K by up to 4%, and the recommended 500 eV by about 1% at most. Leaving out the Born charges' forces lowered it by 2 to 6%. VASP's force constants, with our own sum, gave 7% more in one cell. Twice the atoms moved GeSe₂'s by −1 ± 3%.", "cautions": ["Some of these results are doubtful; see the notes after them."], "at_300_k_w_per_m_k": 0.138, "its_standard_error_over_the_cells": 0.002, "by_cell_at_300_k_w_per_m_k": {"1": 0.145, "2": 0.133, "3": 0.134, "4": 0.135, "5": 0.136, "6": 0.146}, "thermal_diffusivity_at_300_k_mm2_per_s": 0.113, "by_temperature_w_per_m_k": {"100 K": 0.13, "150 K": 0.135, "200 K": 0.137, "250 K": 0.138, "300 K": 0.138, "400 K": 0.139, "500 K": 0.139, "600 K": 0.139}, "notes_on_the_results": {"cautions": ["In cells 3 and 5, some interpolated modes away from Γ are imaginary, and are left out."]}}, "minimum_thermal_conductivity": {"method": "Cahill and Pohl's formula, for comparison, with the speeds of sound from Voigt's averages of VASP's r²SCAN+rVV10 elastic constants. For those a learned potential proposed how the ions follow a strain.", "known_error": "It reads high. For about 35 chalcogenides, the value at 300 K was a median 1.3 times the measured one, and 1.1 to 2.1 for eight in ten. Such cells' Young's moduli average about 14% under the measured ones, so the speeds are probably a little low.", "longitudinal_and_transverse_speeds_km_per_s": [2.22, 1.18], "at_300_k_w_per_m_k": 0.25, "at_high_temperature_w_per_m_k": 0.25}, "thermodynamics": {"method": "Our harmonic sums over the same r²SCAN+rVV10 modes of our DFT code, at constant volume.", "known_error": "They weren't checked against measurements. They leave out anharmonicity, expansion, the glass transition and the configurational entropy.", "heat_capacity_j_per_g_k": {"100 K": 0.184, "150 K": 0.207, "200 K": 0.217, "250 K": 0.222, "300 K": 0.225, "400 K": 0.228, "500 K": 0.229, "600 K": 0.23}, "vibrational_entropy_at_300_k_j_per_k_and_mole_of_atoms": 47.5, "zero_point_energy_mev_per_atom": 20.2}, "vibrations": {"method": "Our sums over the same harmonic r²SCAN+rVV10 modes and Allen–Feldman diffusivities of our DFT code, with the cells pooled. A participation ratio is 1 where all atoms share a mode's energy equally.", "known_error": "They weren't checked against measurements. In four cells of various glasses, VASP's wavenumbers agreed within about 5 cm⁻¹ (root mean square). So small a cell describes the lowest band poorly, and overstates a localised mode's participation ratio.", "columns": ["per cent of the modes", "their mean diffusivity in mm²/s", "per cent of the conductivity at 300 K", "their mean participation ratio at Γ", "per cent of the infrared intensity at Γ, by the Born charges of cells 1 and 6"], "by_wavenumber_per_cm": {"0 to 20": [3.8, 0.427, 14.7, 0.41, 1.5], "20 to 40": [12.1, 0.26, 28.7, 0.44, 5.8], "40 to 60": [14.9, 0.183, 24.8, 0.44, 8.6], "60 to 80": [14.4, 0.127, 16.6, 0.42, 14.0], "80 to 100": [10.4, 0.078, 7.3, 0.34, 13.9], "100 to 120": [6.5, 0.045, 2.6, 0.19, 12.4], "120 to 140": [4.1, 0.024, 0.9, 0.1, 10.3], "140 to 160": [4.8, 0.02, 0.8, 0.1, 7.8], "160 to 180": [6.9, 0.018, 1.1, 0.11, 11.5], "180 to 200": [9.5, 0.02, 1.6, 0.14, 6.7], "200 to 220": [6.5, 0.012, 0.6, 0.1, 4.1], "220 to 240": [4.2, 0.005, 0.2, 0.05, 2.5], "240 to 260": [1.9, 0.003, 0.0, 0.03, 0.9], "260 to 280": [0.1, 0.0, 0.0, 0.02, 0.1]}}, "run_times": ["r²SCAN+rVV10 relaxation, perturbation theory with a field and Allen–Feldman sums in our DFT code, 2 runs (100 atoms): 3,227 to 3,288 s each on 16 vCPUs (AMD EPYC).", "r²SCAN+rVV10 relaxation, perturbation theory and Allen–Feldman sums in our DFT code, 4 runs (100 atoms): 2,801 to 3,305 s each on 16 vCPUs (AMD EPYC)."]}